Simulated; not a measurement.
{"formula": "ScMg2Ga3", "space_group": "P4/mmm", "property": "orbital make-up of the electronic states", "method": {"name": "r²SCAN, with Löwdin's projections of the states", "program": "our DFT code", "known_error": "In our tests on 61 crystals, our DFT code and VASP agreed within 0.05 eV on a centre and 1 point on a share nine times in ten, but another choice of orbitals often changes a share by 10 to 60% of itself, and typically moves a centre by 0.1 eV, or by 0.3 for an early metal's d and 0.7 for a metal's p."}, "notes": ["Our DFT code projects the states on free atoms' orbitals, made orthogonal by Löwdin's method, and our own script averages over energy, so counts and shares are approximate.", "A shell's centre is the mean energy of the middle 80% of its filled states, over all its element's atoms, and its marks are the means around their 10% and 90% points. Its count includes its share of the bonds, so a formally empty shell has one too.", "Energies are from the Fermi level, and states are counted down to −17 eV. A shell may have gaps between its marks, so its centre is a mean and needn't be a level. Weight in a distant band can pull a mark far out, and the centre too.", "Densities of states are of both spins, and are converged to about 5%, except beside narrow peaks and in dips. Those at the Fermi level are averaged over about 0.1 eV, so beside a steep edge they take in its tail.", "The rest of the states lies in shells that aren't named, such as most elements' outer s, or in no orbital, as between the atoms. Most metals' empty p shells aren't projected on, so their neighbours' counts and shares take in part of that weight.", "The d shell of Sc is wide enough to take in part of the neighbours' states, so its weight in the filled states and at the Fermi level can be too high.", "The remaining notes are on the crystal's structure and ground state.", "r²SCAN can give a metal moments that are too large, or that the real one lacks, and can choose the wrong order."], "caution": "The crystal's structure or ground state is in some doubt; see the notes after the results.", "structure": {"cell": {"a": 3.15, "c": 11.172}, "sites": [["Sc", "1a", 0, 0, 0], ["Mg", "2g", 0, 0, 0.3337], ["Ga", "1d", 0.5, 0.5, 0.5], ["Ga", "2h", 0.5, 0.5, 0.1685]], "relaxed_in": "r²SCAN", "starting_structure": "a calculated one from the Alexandria database"}, "values": {"filled_shells": {"Sc 3d": {"electrons_per_atom": 1.9, "centre_eV": -1.92, "lower_mark_eV": -5.8, "upper_mark_eV": -0.3}, "Ga 4s": {"electrons_per_atom": 1.4, "centre_eV": -6.31, "lower_mark_eV": -8.9, "upper_mark_eV": -2.0}, "Ga 4p": {"electrons_per_atom": 2.7, "centre_eV": -2.99, "lower_mark_eV": -7.1, "upper_mark_eV": -0.7}}, "states_at_the_fermi_level_per_eV_per_atom": 0.36, "mean_states_per_eV_per_atom_in_ranges_from_the_fermi_level": {"−1.5 to 0 eV": 0.39, "−0.3 to 0 eV": 0.35, "0 to 0.3 eV": 0.39, "0 to 1.5 eV": 0.51}, "shares_at_the_fermi_level_percent": {"Ga 4p": 46, "Sc 3d": 32, "Ga 4s": 11, "the rest": 11}, "states_at_the_fermi_level_per_eV_per_atom_of_its_element": {"Sc 3d": 0.69, "Ga 4s": 0.079, "Ga 4p": 0.33}}, "ground_state": {"method": "r²SCAN", "program": "our DFT code", "energy_above_hull_meV_per_atom": 104, "magnetic_order": "antiferromagnetic", "kind_of_order_is_decided_in_this_method": false}, "notes_on_the_results": {"notes": ["Within 1.5 eV of the Fermi level the density of states, per eV and atom and averaged over about 0.1 eV, is highest (0.64) at +0.95 eV. Within 1.5 eV of the Fermi level it is lowest (0.32) at −0.35 eV.", "The remaining notes are on the crystal's structure and ground state.", "The magnetic order is undecided, since the lowest states are too close to rank with confidence."]}, "run_times": {"this_property": ["Our DFT code, r²SCAN single point with density of states (12 atoms, 363 k-points, 1,323-point k-mesh for the density of states, spin-polarised): 23 s on 16 vCPUs (AMD EPYC)."]}}